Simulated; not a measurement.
{"formula": "YWO4", "space_group": "Cmmm", "property": "magnetic ordering temperature, exchange couplings and magnons", "method": {"name": "r²SCAN+U (U = 3 eV on W) fit to collinear orders' energies, with a classical Monte Carlo", "program": "The DFT code and UppASD 6.0.2", "known_error": "On oxides and fluorides with a U it was mostly too low, and came within a quarter of the measured ordering temperature for 7 of 9 in our first test but only 1 of 11 in a second, where it gave 0.1 to 2 times the measured one, and it was far too high for a ferromagnetic iodide."}, "notes": ["These values belong to the calculated collinear order, which may well not be the real one, and another order would have others.", "The couplings are from the energies of collinear orders, with the relaxed crystal held. 18 runs were made, in cells of up to 24 atoms. The k-meshes have 32 to 72 points.", "The model leaves out anisotropy, which can hold a collinear order against a small gain.", "The Curie–Weiss temperature is much rougher than an ordering temperature, and can have the wrong sign where couplings compete.", "A coupling's neighbours are the number of such pairs that an atom of its first site has, on average.", "With the same couplings, quantum spins S would have mean-field and Curie–Weiss temperatures (S + 1)/S times as large as these classical ones.", "With a U the couplings and magnons may still be too strong. Classical spins order too low, which can hide that in the temperature.", "The values leave out spin–orbit coupling.", "The remaining notes are on the crystal's structure and ground state.", "The gap in r²SCAN+U may be too narrow, but a U on Mo or W can also open a gap in a crystal that is really a metal.", "The magnetic orders were compared without spin–orbit coupling, which is strong on W, and can change which is lowest.", "r²SCAN+U can choose the wrong magnetic order, or give one to a crystal that really has none.", "A U can give moments to a compound with one d electron that really has none, as it does the metal SrVO₃, and VO₂, whose ions really pair."], "caution": "Some of these results are doubtful; see the notes after them.", "values": {"neel_temperature_K": null, "mean_field_temperature_K": null, "curie_weiss_temperature_K": 78, "model_keeps_the_order": false, "magnon_bandwidth_meV": null, "mean_spins_with_what_they_induce_μB": {"W": 1.0}, "chief_couplings": [{"pair": "W–W", "distance_Å": 3.31, "neighbours": 2, "spins": "parallel", "J_meV": 14.8}, {"pair": "W–W", "distance_Å": 6.62, "neighbours": 2, "spins": "parallel", "J_meV": -4.4}, {"pair": "W–W", "distance_Å": 6.98, "neighbours": 2, "spins": "opposed", "J_meV": -0.32}]}, "structure": {"cell": {"a": 6.79, "b": 6.983, "c": 3.308}, "sites": [["Y", "2a", 0, 0, 0], ["W", "2c", 0.5, 0, 0.5], ["O", "4h", 0.2215, 0, 0.5], ["O", "4i", 0, 0.3241, 0]], "relaxed_in": "r²SCAN+U (U = 3 eV on W)", "starting_structure": "a calculated one from the Alexandria database"}, "ground_state": {"method": "r²SCAN+U", "program": "dft", "energy_above_hull_meV_per_atom": 74, "magnetic_order": "antiferromagnetic"}, "notes_on_the_results": {"notes": ["They are fitted to E = −Σ J e·e over pairs of unit vectors, so a positive J favours parallel spins. There are 6 couplings, out to 7.0 Å, which take in those of longer bonds. Of the couplings, 3 are too small to tell from none, and taken as none. The fit misses the energies by 0.04 meV per spin, where those energies span 30 meV per spin.", "All of one atom's couplings add up to: W +21.4 meV. In such a sum each counts as positive where it favours this order. In the model, parallel spins lie 0.64 meV per spin above this order, with the structure held.", "Cooled in UppASD, the model ends in a spiral or canted state, 0.24 meV per spin below this order. That gain is 2.2% of the cooled state's energy. In that state the W–W pairs at 3.31 Å that are parallel in this order have a mean cosine of +0.84, and the W–W pairs at 6.62 Å that are parallel in this order have a mean cosine of +0.42.", "In a classical Monte Carlo (UppASD) the cooled state orders at 5.6 K, against 84 K in mean field. Since that state isn't the collinear order that was calculated, neither of its temperatures is given as a value. In one direction its order has next to no stiffness, since its layers or chains are hardly coupled or since couplings cancel, and a lone layer or chain of such spins never quite orders. So the Monte Carlo's figure is only an estimate: the temperature at which the order spreads across the finite sample that was simulated, or across one of its layers. Whether and where the real crystal orders would depend on its anisotropy and on quantum fluctuations, which are left out.", "The remaining notes are on the crystal's structure and ground state.", "One compound that might be among its lowest competing phases, W₈O₂₁ (from the Materials Project, space group Pbam, with 116 atoms in its primitive cell), went uncalculated, so the energy above the hull may be too low.", "Another structure of this formula, one built by analogy in space group P2/c, lies 70 meV per atom below the crystal.", "A U works against bonds between atoms of Mo or W, and favours moments in their place: in our tests with r²SCAN, it removed the pairs of MoO₂'s measured structure, and took the real La₂Mo₂O₇ from 9 to 67 meV per atom above the hull. Here such atoms have moments and lie near enough to bond, so those moments, the structure and any gap may be false, and the crystal may seem more stable than it is."]}, "run_times": {"this_property": ["r²SCAN+U single point, 18 runs (spin-polarised): from 9 s (12 atoms, 60 k-points) to 67 s (24 atoms, 32 k-points) on 4 vCPUs (AMD EPYC), summing to 8.8 min.", "UppASD, classical Heisenberg Monte Carlo temperature scan with the model's ground state (4 spins and 12 couplings per cell, supercells of some thousands of spins): 35 s on 16 vCPUs (Intel Xeon).", "Together these used 44 vCPU-minutes."]}}